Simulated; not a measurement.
{"material": "amorphous SiO₂/largely crystalline HfO₂ with an oxide layer of 75% Ga and 25% Eu", "family": "dipole layers between amorphous silica and largely crystalline hafnia", "design": {"dopant": "Eu", "codopant": "Ga", "share": 75}, "added_cations_1e14_per_cm2": {"Eu": 1.81, "Ga": 5.44}, "method": "Learned potentials made this structure. NEP89 quenched the two films, and PET-MAD relaxed them, and then, with every mass set to 25 u, melted the middle of the stack at 5000 K, held it at 3200 K for 4.5 ps, cooled it to 1400 K in 9 ps and then to 100 K, and relaxed it. r²SCAN in VASP at 420 eV (PAW, Γ point, dipole correction) then relaxed it for up to 12 steps, towards 0.12 eV/Å. Atoms tagged 0 stayed where the potentials put them, and those tagged 2 moved as one body. A threshold shift is the vacuum step of a blank, which is the same stack with a layer of HfO₂, less this stack's. The learned potential is poor for open 4f shells, so it melted Y in place of Eu, and only the DFT relaxation tells the two apart. There Eu is trivalent, with its 4f electrons held in the core, so their levels are left out of the gap. Our DFT code has no PAW file of Eu, Gd or Yb with 4f in the core, so VASP calculated these cells. The undoped ones are our DFT code's.", "check_against_measurements": "This method missed its check: for six elements, differences between mean shifts were 0.32 V off, where 0.25 was allowed and predicting no change gives 0.44. That supports a large change's direction, and not its size. The other quantities are unchecked. No measured shift was compared for Eu. No measured shift was compared for Ga.", "limits": "There is no silicon channel, gate metal or fixed charge, and the layer was put at the interface by hand. The potentials have no explicit long-range electrostatics. PET-MAD's energies favour large dipoles more than r²SCAN's do, so it probably exaggerates differences between layers. The slab's free faces can set its gap. The melt's height is fixed by an assumed volume for each oxide, which the added thickness mostly repeats.", "note": "This is one small glass. Its step scatters from glass to glass by 0.6 to 1.2 V, depending on the layer, so only the mean of many is a prediction. A state's shares are of its weight inside VASP's PAW spheres, and another division would give other shares.", "zero_of_the_shifts": "The blank only adds HfO₂ to HfO₂, which should shift nothing, yet its vacuum step lies 0.26 ± 0.05 V from that of the stack with no layer, for an unknown cause. So the zero of these shifts is unsure by about that much, and those from the blank were mostly more negative than the measured ones. This layer's mean shift is negative from the blank and positive from the stack with no layer, so the calculation doesn't show which way it moves a threshold.", "threshold_shift_of_all_cells_V": {"mean": -0.096, "standard_error": 0.076, "cells": 128, "mean_from_the_stack_with_no_layer": 0.169}, "r2SCAN": {"vacuum_step_hafnia_less_silica_eV": -1.09, "slab_gap_eV": 3.57, "highest_filled_state_shares": {"Si": 0.0, "O": 0.91, "Hf": 0.08, "Eu": 0.0, "Ga": 0.01}, "lowest_empty_state_shares": {"Si": 0.02, "O": 0.34, "Hf": 0.33, "Eu": 0.04, "Ga": 0.27}, "threshold_shift_V": -0.763, "largest_force_left_eV_per_angstrom": 0.307, "dopants": {"Eu": {"effective_coordination_number": 5.89, "oxygen_bond_angstrom": 2.365, "share_of_its_oxygens_on_Si": 0.62, "share_of_its_oxygens_on_Hf": 0.46}, "Ga": {"effective_coordination_number": 4.04, "oxygen_bond_angstrom": 1.867, "share_of_its_oxygens_on_Si": 0.39, "share_of_its_oxygens_on_Hf": 0.61}}, "Si_O_Si_bridges": 43, "oxygens_on_one_Si": 11, "O_O_bonds": 0}, "structure_from_the_learned_potentials": {"cell_angstrom": [10.5, 10.5, 29.0], "elements": "Si Si Si O O O O O Si O O O O O O O O O Si O Si O O O Si O O O O O Si O Si O O Si Si O Si Si Si O O O Si O O O Si O O Si O Si Si O O O O O O O O Si O O O Si Si O Si Si Hf O O Hf Hf O Hf O O O O O O Hf O Hf O Hf Hf O O Hf Hf O O O O Hf O O Hf O O O O Hf Hf Hf O Hf O O O O O Hf O O O O O Hf O Hf Hf O Hf O O O Hf O Hf O O O O O Hf O O O Eu Ga O O O O O O Ga O Ga O Ga Ga Ga O Eu O O O", "tags": "10100011001001011011010010101011010110001111011001101101000110010101100012212221222112122222121212221112112111221111212111212122111122222121112111111111111111111111", "positions_angstrom": [[5.697, 7.772, 11.566], [5.356, 6.507, 6.089], [5.475, 1.67, 9.456], [4.18, 5.397, 5.928], [1.628, 4.806, 5.856], [1.114, 8.47, 8.023], [4.435, 2.354, 10.524], [5.252, 4.463, 12.65], [8.049, 5.33, 6.301], [6.78, 2.412, 8.754], [9.09, 9.317, 14.063], [6.089, 2.103, 6.237], [2.906, 4.525, 8.152], [2.921, 2.08, 12.789], [0.042, 10.028, 6.224], [7.937, 3.77, 11.944], [7.038, 6.887, 11.697], [6.75, 5.894, 5.496], [2.873, 5.598, 9.375], [5.838, 9.186, 12.334], [1.043, 8.726, 6.431], [5.448, 8.077, 10.003], [2.514, 9.02, 5.872], [9.442, 9.755, 8.557], [0.444, 1.792, 9.768], [4.476, 9.098, 7.775], [4.458, 6.951, 12.24], [7.927, 3.803, 6.809], [2.821, 0.17, 11.101], [8.487, 1.21, 7.006], [9.26, 3.954, 11.004], [1.865, 2.475, 10.229], [0.017, 8.71, 9.181], [0.041, 4.354, 11.963], [3.513, 2.834, 6.215], [3.046, 1.802, 11.162], [8.443, 0.284, 13.954], [0.571, 7.324, 5.77], [4.574, 1.642, 6.588], [4.758, 7.742, 8.609], [3.796, 1.407, 14.099], [0.266, 0.632, 10.9], [6.08, 0.495, 10.415], [5.233, 1.185, 12.972], [0.358, 5.767, 6.209], [9.661, 2.715, 10.067], [0.951, 8.812, 10.494], [5.62, 6.753, 7.672], [9.351, 6.058, 8.735], [1.513, 5.771, 10.283], [8.89, 5.085, 9.922], [4.083, 9.208, 6.194], [4.011, 5.119, 10.435], [1.112, 5.619, 11.876], [9.804, 0.37, 7.428], [9.606, 7.434, 9.497], [4.896, 7.964, 5.47], [0.142, 5.61, 7.83], [4.504, 1.344, 8.193], [7.696, 0.592, 12.491], [2.527, 5.174, 12.616], [0.369, 1.413, 8.133], [4.37, 0.25, 5.77], [4.046, 5.378, 12.041], [9.456, 5.36, 5.474], [0.416, 6.826, 12.653], [3.315, 7.041, 8.775], [1.343, 10.03, 11.466], [6.18, 0.224, 12.014], [8.207, 6.273, 7.621], [3.06, 4.377, 6.529], [7.349, 2.369, 7.218], [2.988, 7.684, 18.285], [9.994, 5.275, 23.474], [6.498, 8.082, 23.529], [8.071, 0.004, 19.352], [1.248, 9.233, 23.098], [9.996, 0.025, 23.475], [8.245, 3.982, 23.103], [9.884, 3.965, 19.056], [1.246, 7.763, 21.708], [1.244, 5.238, 21.516], [2.995, 5.275, 23.47], [8.69, 8.884, 18.156], [10.012, 4.708, 15.48], [2.996, 1.399, 22.0], [0.758, 2.52, 17.03], [8.248, 9.232, 23.103], [6.493, 2.832, 23.53], [6.495, 1.396, 22.005], [1.246, 3.983, 23.098], [8.244, 2.511, 21.716], [6.665, 4.085, 19.152], [2.997, 6.649, 22.0], [8.246, 5.317, 19.467], [4.754, 10.488, 21.517], [3.465, 9.329, 19.192], [2.997, 8.085, 23.525], [4.751, 5.239, 21.518], [4.746, 3.982, 23.1], [2.967, 0.869, 17.639], [2.876, 6.266, 19.845], [1.547, 0.036, 19.165], [8.247, 7.762, 21.714], [0.635, 10.256, 17.118], [4.587, 2.557, 18.79], [8.245, 5.236, 21.52], [3.169, 2.962, 16.899], [0.013, 8.422, 17.338], [6.417, 2.563, 17.821], [4.749, 7.763, 21.712], [9.994, 1.396, 22.002], [1.135, 6.4, 17.663], [7.376, 3.32, 16.143], [2.331, 1.458, 15.112], [6.767, 6.627, 19.883], [8.245, 10.486, 21.52], [6.618, 7.785, 18.102], [6.495, 5.273, 23.477], [6.137, 8.506, 16.365], [2.897, 1.223, 20.021], [4.882, 4.164, 17.134], [1.244, 10.488, 21.516], [8.151, 5.079, 15.877], [9.999, 8.084, 23.526], [4.673, 0.491, 19.236], [4.75, 9.233, 23.1], [1.244, 2.512, 21.709], [1.081, 5.208, 19.397], [2.52, 8.524, 16.546], [6.549, 1.32, 19.861], [9.964, 6.397, 19.89], [6.497, 6.646, 22.004], [4.747, 2.513, 21.71], [9.995, 6.648, 22.001], [6.496, 0.023, 23.478], [2.997, 0.025, 23.468], [4.785, 6.702, 18.14], [2.994, 2.835, 23.524], [2.188, 4.353, 15.658], [4.572, 4.784, 19.061], [1.072, 8.564, 19.028], [9.996, 2.834, 23.527], [10.174, 0.949, 19.66], [0.545, 2.748, 14.869], [2.51, 10.334, 16.148], [2.607, 4.105, 18.557], [8.289, 1.557, 18.013], [9.37, 1.581, 14.22], [0.215, 7.443, 15.424], [7.281, 5.155, 14.188], [7.134, 0.559, 14.945], [5.769, 10.159, 15.793], [6.34, 9.41, 19.217], [6.952, 5.27, 12.39], [1.217, 9.609, 13.012], [9.975, 2.283, 18.254], [1.029, 5.755, 15.88], [0.094, 8.298, 13.693], [5.637, 0.728, 17.333], [6.543, 2.792, 14.041], [7.997, 6.205, 17.544], [4.587, 2.519, 15.046], [4.107, 10.397, 14.893]]}, "structure_after_r2SCAN": {"cell_angstrom": [10.5, 10.5, 29.0], "elements": "Si Si Si O O O O O Si O O O O O O O O O Si O Si O O O Si O O O O O Si O Si O O Si Si O Si Si Si O O O Si O O O Si O O Si O Si Si O O O O O O O O Si O O O Si Si O Si Si Hf O O Hf Hf O Hf O O O O O O Hf O Hf O Hf Hf O O Hf Hf O O O O Hf O O Hf O O O O Hf Hf Hf O Hf O O O O O Hf O O O O O Hf O Hf Hf O Hf O O O Hf O Hf O O O O O Hf O O O Eu Ga O O O O O O Ga O Ga O Ga Ga Ga O Eu O O O", "tags": "10100011001001011011010010101011010110001111011001101101000110010101100012212221222112122222121212221112112111221111212111212122111122222121112111111111111111111111", "positions_angstrom": [[5.758, 7.835, 11.527], [5.356, 6.507, 6.089], [5.505, 1.659, 9.417], [4.18, 5.397, 5.928], [1.628, 4.806, 5.856], [1.114, 8.47, 8.023], [4.538, 2.451, 10.45], [5.355, 4.574, 12.633], [8.049, 5.33, 6.301], [6.78, 2.412, 8.754], [9.356, 9.453, 13.839], [6.089, 2.103, 6.237], [2.906, 4.525, 8.152], [3.061, 2.196, 12.631], [0.042, 10.028, 6.224], [7.975, 3.79, 11.911], [7.105, 6.957, 11.533], [6.75, 5.894, 5.496], [2.901, 5.594, 9.367], [5.974, 9.233, 12.298], [1.043, 8.726, 6.431], [5.429, 8.137, 9.985], [2.514, 9.02, 5.872], [9.442, 9.755, 8.557], [0.5, 1.815, 9.742], [4.476, 9.098, 7.775], [4.525, 7.023, 12.23], [7.927, 3.803, 6.809], [2.956, 0.248, 10.926], [8.487, 1.21, 7.006], [9.319, 3.941, 11.002], [1.928, 2.543, 10.114], [0.017, 8.71, 9.181], [0.12, 4.325, 11.961], [3.513, 2.834, 6.215], [3.135, 1.886, 11.022], [8.736, 0.42, 13.658], [0.571, 7.324, 5.77], [4.574, 1.642, 6.588], [4.758, 7.742, 8.609], [4.04, 1.419, 13.889], [0.412, 0.678, 10.906], [6.101, 0.445, 10.303], [5.415, 1.271, 12.788], [0.358, 5.767, 6.209], [9.7, 2.694, 10.08], [0.997, 8.847, 10.454], [5.62, 6.753, 7.672], [9.351, 6.058, 8.735], [1.524, 5.736, 10.238], [8.944, 5.072, 9.926], [4.083, 9.208, 6.194], [4.045, 5.161, 10.439], [1.15, 5.635, 11.827], [9.804, 0.37, 7.428], [9.616, 7.432, 9.5], [4.896, 7.964, 5.47], [0.142, 5.61, 7.83], [4.504, 1.344, 8.193], [7.886, 0.606, 12.228], [2.573, 5.241, 12.592], [0.369, 1.413, 8.133], [4.37, 0.25, 5.77], [4.116, 5.446, 12.04], [9.456, 5.36, 5.474], [0.419, 6.86, 12.521], [3.315, 7.041, 8.775], [1.523, 10.061, 11.368], [6.341, 0.246, 11.89], [8.207, 6.273, 7.621], [3.06, 4.377, 6.529], [7.349, 2.369, 7.218], [3.518, 7.78, 18.0], [10.535, 5.402, 23.145], [7.038, 8.209, 23.2], [8.598, 0.127, 19.044], [1.788, 9.36, 22.769], [10.537, 0.152, 23.146], [8.786, 4.11, 22.774], [10.385, 4.09, 18.699], [1.787, 7.89, 21.379], [1.785, 5.366, 21.187], [3.536, 5.402, 23.141], [9.194, 8.98, 17.933], [10.452, 4.833, 15.076], [3.537, 1.527, 21.671], [1.254, 2.701, 16.633], [8.789, 9.359, 22.774], [7.034, 2.96, 23.201], [7.036, 1.523, 21.676], [1.786, 4.11, 22.769], [8.784, 2.639, 21.387], [7.178, 4.261, 18.819], [3.538, 6.776, 21.671], [8.773, 5.454, 19.148], [5.295, 10.616, 21.188], [4.023, 9.458, 18.799], [3.538, 8.212, 23.196], [5.292, 5.367, 21.189], [5.287, 4.11, 22.771], [3.383, 1.021, 17.341], [3.387, 6.368, 19.524], [2.055, 0.123, 18.899], [8.787, 7.889, 21.385], [1.06, 10.33, 16.943], [5.131, 2.691, 18.59], [8.786, 5.363, 21.191], [3.523, 3.081, 16.613], [0.509, 8.462, 17.155], [6.926, 2.668, 17.583], [5.289, 7.891, 21.383], [10.534, 1.524, 21.674], [1.626, 6.47, 17.388], [7.841, 3.498, 15.929], [2.564, 1.336, 14.778], [7.343, 6.789, 19.582], [8.786, 10.614, 21.191], [7.139, 7.926, 17.827], [7.036, 5.4, 23.148], [6.584, 8.638, 16.11], [3.414, 1.32, 19.714], [5.306, 4.237, 16.841], [1.785, 10.616, 21.187], [8.624, 5.236, 15.601], [10.54, 8.212, 23.197], [5.187, 0.632, 18.949], [5.29, 9.36, 22.772], [1.784, 2.639, 21.38], [1.587, 5.295, 19.101], [2.882, 8.562, 16.294], [7.094, 1.452, 19.549], [10.493, 6.519, 19.571], [7.038, 6.774, 21.675], [5.287, 2.641, 21.382], [10.536, 6.775, 21.673], [7.037, 0.15, 23.15], [3.538, 0.153, 23.14], [5.321, 6.812, 17.868], [3.535, 2.962, 23.195], [2.66, 4.488, 15.365], [5.063, 4.863, 18.726], [1.64, 8.646, 18.788], [10.537, 2.962, 23.198], [10.709, 1.109, 19.365], [0.994, 2.866, 14.321], [2.856, 10.381, 15.931], [3.081, 4.174, 18.304], [8.8, 1.652, 17.693], [9.691, 1.712, 13.814], [0.561, 7.542, 15.247], [7.566, 5.385, 14.045], [7.469, 0.745, 14.684], [6.154, 10.278, 15.55], [6.864, 9.565, 18.907], [7.048, 5.381, 12.308], [1.546, 9.608, 12.904], [10.503, 2.382, 17.882], [1.462, 5.849, 15.601], [0.319, 8.383, 13.549], [6.089, 0.886, 17.054], [6.785, 2.936, 13.934], [8.538, 6.363, 17.242], [4.76, 2.571, 14.849], [4.479, 10.442, 14.698]]}, "run_times": ["melt and quench of 2 cells with the learned potential PET-MAD, 64 runs (164 atoms): 3,142 to 5,667 s each on 4 vCPUs (AMD EPYC).", "r²SCAN relaxation in VASP, 128 runs (164 atoms): 1,102 to 7,473 s each on 16 vCPUs (AMD EPYC, Intel Xeon).", "HSE06 single point in VASP, 4 runs (164 atoms): 1,458 to 1,995 s each on 16 vCPUs (AMD EPYC, Intel Xeon)."]}